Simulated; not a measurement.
{"formula": "Zr2FeAg", "space_group": "P4/mmm", "property": "magnetic ordering temperature, exchange couplings and magnons", "method": {"name": "r²SCAN linear response, with a classical Monte Carlo", "program": "The DFT code and UppASD 6.0.2"}, "notes": ["The spins are turned slightly, with all the electrons free to relax, and the energy is mapped on E = −Σ J e·e over pairs of unit vectors, so a positive J favours parallel spins.", "The Curie–Weiss temperature is much rougher than an ordering temperature, and can have the wrong sign where couplings compete.", "A coupling's neighbours are the number of such pairs that an atom of its first site has, on average.", "The remaining notes are on the crystal's structure and ground state.", "r²SCAN puts the magnetic metals Cr, Fe and Co too low in energy beside many of their compounds, so one that has been made can seem unstable, most of all where that element is among its competing phases.", "r²SCAN can give a metal moments that are too large, or that the real one lacks, and can choose the wrong order."], "caution": "Some of these results are doubtful; see the notes after them.", "values": {"neel_temperature_K": 563, "mean_field_temperature_K": 896, "curie_weiss_temperature_K": 836, "model_keeps_the_order": true, "magnon_bandwidth_meV": 394, "mean_spins_by_hirshfeld_partitioning_μB": {"Fe": 1.75}, "chief_couplings": [{"pair": "Fe–Fe", "distance_Å": 3.24, "neighbours": 4, "spins": "parallel", "J_meV": 44.1}, {"pair": "Fe–Fe", "distance_Å": 4.58, "neighbours": 4, "spins": "parallel", "J_meV": 7.9}, {"pair": "Fe–Fe", "distance_Å": 6.47, "neighbours": 4, "spins": "parallel", "J_meV": 7.7}, {"pair": "Fe–Fe", "distance_Å": 7.76, "neighbours": 8, "spins": "opposed", "J_meV": -0.49}]}, "structure": {"cell": {"a": 3.236, "c": 7.049}, "sites": [["Zr", "2g", 0, 0, 0.2208], ["Fe", "1c", 0.5, 0.5, 0], ["Ag", "1d", 0.5, 0.5, 0.5]], "relaxed_in": "r²SCAN", "starting_structure": "a calculated one from the Alexandria database"}, "ground_state": {"method": "r²SCAN", "program": "dft", "energy_above_hull_meV_per_atom": 95, "magnetic_order": "antiferromagnetic"}, "notes_on_the_results": {"notes": ["In this calculation it is a metal. The moment on Zr (0.53 μB) counts as induced, and not as a spin. Induced moments are by Hirshfeld's partitioning. The spins of Fe are given the atoms' own moments, by Hirshfeld's partitioning, since the DFT code's figure for the moment that turns with each is much smaller, or of the other sign. The magnons depend on that choice, and are rough.", "All of one atom's couplings add up to: Fe +232 meV. In such a sum each counts as positive where it favours this order. The model fades them out between 12 and 24 Å, and each sum is of the faded ones, though the chief couplings are given whole. In the model, parallel spins lie 7.8 meV per spin above this order, with the structure held.", "In the model this order is stable against every small turn, so no spiral, canting or other order lies lower.", "The magnons are from linear spin-wave theory without anisotropy, and long waves travel at 20 km/s in the fastest direction and 7.4 in the slowest. But the long waves depend too much on distant couplings for that to be given as a value. The higher magnons would be broadened by the electrons' spin flips.", "The response is on a k-mesh of 648 points, with a smearing of 0.1 eV.", "A metal's distant couplings converge slowly. In our test on 142 metals of up to 16 atoms, by the force theorem, a k-mesh 1.5 times as fine, with the couplings faded out by 36 Å, changed the mean-field temperature by a median 1%. It changed those stiffnesses and magnon speeds that we would give as values by a median 3%, and one in ten by over 14%, and it reversed the order's stability against small turns in 9 of the metals."]}, "run_times": {"this_property": ["r²SCAN single point (8 atoms, 98 k-points, spin-polarised, light settings): 18 s on 4 vCPUs (Intel Xeon).", "r²SCAN single point with exchange couplings (8 atoms, 648 k-points, spin-polarised): 11 min on 4 vCPUs (Intel Xeon).", "UppASD, classical Heisenberg Monte Carlo temperature scan with the model's ground state and spin waves (2 spins and 798 couplings per cell, supercells of some thousands of spins): 13 min on 2 vCPUs (AMD EPYC).", "Together these used 70 vCPU-minutes."]}}